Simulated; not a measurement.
{"material": "amorphous SiO₂/largely crystalline HfO₂ with an oxide layer of 75% Nd and 25% Mo", "family": "dipole layers between amorphous silica and largely crystalline hafnia", "design": {"dopant": "Nd", "codopant": "Mo", "share": 25}, "added_cations_1e14_per_cm2": {"Mo": 1.81, "Nd": 5.44}, "method": "Learned potentials made this structure. NEP89 quenched the two films, and PET-MAD relaxed them, and then, with every mass set to 25 u, melted the middle of the stack at 5000 K, held it at 3200 K for 4.5 ps, cooled it to 1400 K in 9 ps and then to 100 K, and relaxed it. r²SCAN in our DFT code at 500 eV (PAW, Γ point, dipole correction) then relaxed it for up to 12 steps, towards 0.12 eV/Å. Atoms tagged 0 stayed where the potentials put them, and those tagged 2 moved as one body. The undoped stacks' and crystalline oxides' values were calculated beforehand in our DFT code, with the same PAW files. A threshold shift is the vacuum step of a blank, which is the same stack with a layer of HfO₂, less this stack's. The learned potential is poor for open 4f shells, so it melted La in place of Nd, and only the DFT relaxation tells the two apart. There Nd is trivalent, with its 4f electrons held in the core, so their levels are left out of the gap.", "check_against_measurements": "This method missed its check: for six elements, differences between mean shifts were 0.32 V off, where 0.25 was allowed and predicting no change gives 0.44. That supports a large change's direction, and not its size. The other quantities are unchecked. No measured shift was compared for Mo. No measured shift was compared for Nd.", "limits": "There is no silicon channel, gate metal or fixed charge, and the layer was put at the interface by hand. The potentials have no explicit long-range electrostatics. PET-MAD's energies favour large dipoles more than r²SCAN's do, so it probably exaggerates differences between layers. The slab's free faces can set its gap. The melt's height is fixed by an assumed volume for each oxide, which the added thickness mostly repeats.", "note": "This is one small glass. Its step scatters from glass to glass by 0.6 to 1.2 V, depending on the layer, so only the mean of many is a prediction. A state's shares are as our DFT code divides it among the atoms, and another division would give other shares.", "caution": "Some of these results are doubtful; see the notes after them.", "zero_of_the_shifts": "The blank only adds HfO₂ to HfO₂, which should shift nothing, yet its vacuum step lies 0.26 ± 0.05 V from that of the stack with no layer, for an unknown cause. So the zero of these shifts is unsure by about that much, and those from the blank were mostly more negative than the measured ones.", "threshold_shift_of_all_cells_V": {"mean": -0.444, "standard_error": 0.076, "cells": 126, "mean_from_the_stack_with_no_layer": -0.181}, "r2SCAN": {"vacuum_step_hafnia_less_silica_eV": -1.542, "slab_gap_eV": 3.182, "highest_filled_state_shares": {"O": 0.95, "Si": 0.03, "Hf": 0.0, "Nd": 0.02, "Mo": 0.0}, "lowest_empty_state_shares": {"O": 0.41, "Si": 0.0, "Hf": 0.01, "Nd": 0.02, "Mo": 0.55}, "threshold_shift_V": -0.298, "largest_force_left_eV_per_angstrom": 0.084, "dopants": {"Mo": {"effective_coordination_number": 3.72, "oxygen_bond_angstrom": 1.756, "share_of_its_oxygens_on_Si": 0.12, "share_of_its_oxygens_on_Hf": 0.12}, "Nd": {"effective_coordination_number": 5.28, "oxygen_bond_angstrom": 2.392, "share_of_its_oxygens_on_Si": 0.43, "share_of_its_oxygens_on_Hf": 0.46}}, "Si_O_Si_bridges": 41, "oxygens_on_one_Si": 14, "O_O_bonds": 0}, "structure_from_the_learned_potentials": {"cell_angstrom": [10.5, 10.5, 30.0], "elements": "O Si O Si O O Si Si O Si O Si O O O O Si O O O O Si Si O O O Si O O O O O Si O O O O Si O O O O Si O O Si Si Si O O O Si O O Si O O O O O O Si Si O O O O O Si Si Si Si O Hf O O Hf O O O Hf Hf O O O Hf O Hf O Hf O O Hf O O O O Hf O O O O O Hf Hf O O Hf Hf O O Hf Hf O Hf O O Hf O O O O O O O O Hf O Hf O Hf O O O O O O Hf O O O Hf Hf Hf O Nd Nd O O O O O O O O Mo O Nd O O O Nd Mo Nd Nd O O", "tags": "00111000011111000101011110011001010101110110101111110011011000000000001111222222211212111121222212111111212122222222212111122221112212121111211111111111111111111111111", "positions_angstrom": [[10.264, 2.8, 5.443], [2.263, 7.018, 6.987], [6.101, 8.721, 16.302], [7.008, 0.166, 12.21], [4.187, 8.987, 10.042], [3.798, 2.827, 8.232], [10.419, 5.594, 7.482], [8.931, 3.667, 5.951], [3.517, 6.931, 5.984], [6.456, 8.0, 13.371], [4.776, 1.19, 10.12], [3.699, 2.445, 9.806], [1.192, 9.076, 18.275], [6.556, 9.962, 10.79], [2.628, 7.058, 8.568], [5.298, 7.05, 7.808], [6.586, 6.3, 8.4], [1.679, 0.725, 16.719], [7.691, 7.498, 8.465], [8.719, 6.492, 10.623], [1.378, 5.684, 6.804], [0.552, 10.358, 17.467], [4.739, 8.96, 15.437], [9.268, 2.368, 9.935], [0.26, 0.337, 10.939], [4.754, 1.205, 6.291], [3.985, 2.627, 6.628], [7.258, 9.428, 13.237], [0.061, 2.543, 12.3], [5.816, 10.239, 8.261], [1.142, 0.468, 6.073], [4.945, 8.552, 13.84], [9.658, 3.0, 8.513], [1.818, 4.512, 11.756], [2.437, 2.69, 6.079], [4.075, 5.074, 12.999], [10.167, 6.987, 8.259], [7.241, 6.033, 11.201], [4.158, 3.806, 10.681], [8.362, 1.033, 11.95], [7.506, 3.908, 5.165], [1.727, 8.633, 10.594], [5.329, 10.176, 9.788], [3.308, 9.922, 7.383], [6.933, 7.794, 20.607], [5.055, 7.336, 6.221], [0.526, 9.581, 9.958], [9.049, 7.445, 9.35], [6.338, 5.725, 9.869], [0.759, 7.365, 14.387], [9.586, 8.853, 9.892], [3.352, 4.996, 11.543], [1.452, 8.335, 6.479], [1.031, 9.946, 8.479], [3.019, 7.787, 9.982], [2.628, 2.399, 13.187], [5.306, 8.948, 5.997], [3.38, 6.513, 10.915], [6.485, 7.289, 11.912], [5.923, 6.235, 5.355], [10.247, 4.506, 8.665], [1.723, 9.815, 7.058], [6.281, 4.722, 5.926], [6.855, 5.044, 7.416], [4.933, 3.802, 5.998], [8.547, 2.899, 7.334], [9.44, 5.187, 6.261], [0.447, 2.175, 7.928], [0.943, 2.064, 6.358], [4.836, 10.209, 6.955], [1.348, 3.376, 12.886], [9.744, 1.582, 11.292], [0.606, 5.027, 21.225], [2.188, 6.198, 20.788], [0.625, 6.405, 24.772], [0.62, 8.847, 24.833], [9.375, 2.459, 24.41], [2.371, 6.454, 22.813], [4.121, 6.404, 24.77], [2.372, 1.207, 22.829], [2.371, 7.7, 24.402], [4.078, 4.084, 18.533], [5.271, 7.048, 18.798], [9.372, 9.179, 23.02], [8.541, 7.373, 17.195], [5.874, 2.459, 24.411], [3.269, 7.767, 20.09], [5.272, 8.948, 19.84], [0.265, 2.509, 20.633], [2.108, 1.93, 20.864], [5.869, 6.458, 22.812], [2.39, 0.79, 19.295], [0.624, 5.042, 23.295], [2.372, 3.925, 23.013], [7.623, 8.847, 24.835], [0.623, 3.604, 24.829], [7.62, 0.212, 21.274], [9.372, 7.703, 24.403], [0.765, 0.028, 21.206], [10.17, 4.172, 18.395], [4.27, 2.367, 17.624], [6.14, 3.825, 15.602], [5.904, 4.399, 19.172], [9.505, 4.128, 20.202], [4.122, 10.294, 23.311], [0.787, 7.798, 20.798], [9.375, 6.455, 22.816], [9.971, 5.951, 17.532], [7.624, 10.295, 23.313], [5.874, 3.93, 23.016], [7.624, 1.162, 24.788], [2.373, 2.457, 24.411], [0.622, 10.294, 23.312], [9.376, 3.925, 23.011], [7.626, 5.041, 23.292], [0.626, 1.16, 24.787], [4.12, 8.845, 24.831], [9.386, 0.784, 20.447], [4.124, 1.159, 24.786], [6.173, 10.423, 18.935], [3.651, 2.979, 20.277], [4.043, 5.466, 16.928], [10.204, 9.683, 16.177], [5.874, 9.183, 23.023], [7.626, 3.604, 24.826], [5.873, 1.211, 22.829], [5.872, 7.701, 24.402], [7.712, 5.055, 21.169], [9.167, 7.662, 20.803], [9.959, 0.641, 18.36], [4.122, 5.041, 23.294], [2.371, 9.18, 23.02], [4.281, 10.492, 15.637], [9.373, 1.206, 22.83], [8.618, 4.758, 16.386], [7.621, 6.407, 24.766], [3.817, 9.269, 18.319], [3.51, 0.588, 17.388], [9.098, 9.276, 19.772], [4.146, 5.449, 21.216], [4.122, 3.602, 24.827], [2.059, 9.374, 20.065], [3.195, 7.151, 17.85], [6.002, 5.952, 20.537], [5.774, 1.11, 12.71], [5.86, 3.447, 13.108], [2.484, 5.773, 14.854], [8.276, 2.466, 20.042], [4.088, 10.121, 21.086], [2.413, 1.803, 10.452], [7.754, 1.765, 16.893], [3.607, 7.879, 15.962], [9.368, 6.253, 19.477], [8.174, 2.717, 14.274], [1.931, 9.885, 13.968], [0.454, 9.09, 14.478], [2.577, 5.43, 19.001], [7.969, 9.679, 17.464], [1.33, 6.516, 16.998], [6.938, 6.904, 14.424], [9.829, 9.437, 13.288], [6.54, 6.329, 16.538], [7.788, 3.186, 15.875], [6.094, 1.833, 20.45], [3.19, 0.526, 12.276], [7.294, 4.713, 12.077], [1.051, 4.199, 14.239]]}, "structure_after_r2SCAN": {"cell_angstrom": [10.5, 10.5, 30.0], "elements": "O Si O Si O O Si Si O Si O Si O O O O Si O O O O Si Si O O O Si O O O O O Si O O O O Si O O O O Si O O Si Si Si O O O Si O O Si O O O O O O Si Si O O O O O Si Si Si Si O Hf O O Hf O O O Hf Hf O O O Hf O Hf O Hf O O Hf O O O O Hf O O O O O Hf Hf O O Hf Hf O O Hf Hf O Hf O O Hf O O O O O O O O Hf O Hf O Hf O O O O O O Hf O O O Hf Hf Hf O Nd Nd O O O O O O O O Mo O Nd O O O Nd Mo Nd Nd O O", "tags": "00111000011111000101011110011001010101110110101111110011011000000000001111222222211212111121222212111111212122222222212111122221112212121111211111111111111111111111111", "positions_angstrom": [[10.264, 2.8, 5.443], [2.263, 7.018, 6.987], [5.994, 8.742, 16.131], [6.997, 0.206, 12.194], [4.187, 8.977, 10.04], [3.798, 2.827, 8.232], [10.419, 5.594, 7.482], [8.931, 3.667, 5.951], [3.517, 6.931, 5.984], [6.433, 8.037, 13.251], [4.754, 1.175, 10.115], [3.689, 2.433, 9.806], [1.05, 9.153, 17.927], [6.548, 9.987, 10.786], [2.628, 7.058, 8.568], [5.298, 7.05, 7.808], [6.586, 6.3, 8.4], [1.506, 0.806, 16.406], [7.691, 7.498, 8.465], [8.746, 6.464, 10.597], [1.378, 5.684, 6.804], [0.375, 10.407, 17.101], [4.655, 8.94, 15.227], [9.259, 2.378, 9.936], [0.243, 0.344, 10.91], [4.754, 1.205, 6.291], [3.985, 2.627, 6.628], [7.224, 9.481, 13.243], [0.076, 2.516, 12.305], [5.816, 10.239, 8.261], [1.142, 0.468, 6.073], [4.893, 8.577, 13.627], [9.658, 3.0, 8.513], [1.81, 4.52, 11.807], [2.437, 2.69, 6.079], [4.075, 5.094, 12.992], [10.167, 6.987, 8.259], [7.262, 6.042, 11.174], [4.153, 3.794, 10.701], [8.37, 1.035, 11.953], [7.506, 3.908, 5.165], [1.719, 8.629, 10.586], [5.319, 10.172, 9.785], [3.308, 9.922, 7.383], [6.864, 7.79, 20.339], [5.055, 7.336, 6.221], [0.518, 9.58, 9.955], [9.052, 7.444, 9.345], [6.346, 5.702, 9.857], [0.835, 7.322, 14.258], [9.58, 8.857, 9.873], [3.337, 4.997, 11.54], [1.452, 8.335, 6.479], [1.031, 9.946, 8.479], [3.01, 7.789, 9.981], [2.682, 2.418, 13.192], [5.306, 8.948, 5.997], [3.363, 6.507, 10.909], [6.528, 7.361, 11.788], [5.923, 6.235, 5.355], [10.247, 4.506, 8.665], [1.723, 9.815, 7.058], [6.281, 4.722, 5.926], [6.855, 5.044, 7.416], [4.933, 3.802, 5.998], [8.547, 2.899, 7.334], [9.44, 5.187, 6.261], [0.447, 2.175, 7.928], [0.943, 2.064, 6.358], [4.836, 10.209, 6.955], [1.355, 3.338, 12.912], [9.748, 1.584, 11.283], [0.565, 5.013, 20.961], [2.125, 6.2, 20.524], [0.578, 6.389, 24.504], [0.573, 8.831, 24.566], [9.328, 2.443, 24.143], [2.324, 6.438, 22.545], [4.074, 6.388, 24.502], [2.325, 1.191, 22.561], [2.324, 7.684, 24.134], [4.038, 4.031, 18.301], [5.212, 7.028, 18.536], [9.324, 9.163, 22.752], [8.437, 7.382, 17.008], [5.827, 2.443, 24.143], [3.157, 7.767, 19.762], [5.176, 8.952, 19.553], [0.223, 2.499, 20.357], [2.066, 1.896, 20.597], [5.822, 6.442, 22.545], [2.293, 0.8, 18.999], [0.577, 5.026, 23.027], [2.325, 3.909, 22.746], [7.576, 8.831, 24.568], [0.576, 3.588, 24.562], [7.587, 0.188, 21.018], [9.325, 7.687, 24.136], [0.716, 0.024, 20.925], [10.122, 4.17, 18.145], [4.145, 2.348, 17.328], [6.008, 3.864, 15.411], [5.869, 4.371, 18.906], [9.453, 4.114, 19.944], [4.075, 10.278, 23.044], [0.71, 7.79, 20.506], [9.328, 6.439, 22.549], [9.881, 5.957, 17.296], [7.576, 10.279, 23.046], [5.827, 3.914, 22.748], [7.577, 1.146, 24.52], [2.326, 2.441, 24.144], [0.575, 10.278, 23.044], [9.329, 3.909, 22.744], [7.579, 5.025, 23.025], [0.579, 1.144, 24.52], [4.073, 8.829, 24.564], [9.321, 0.784, 20.158], [4.077, 1.143, 24.519], [6.135, 10.419, 18.715], [3.684, 2.877, 20.053], [3.992, 5.418, 16.687], [10.031, 9.704, 15.824], [5.826, 9.167, 22.756], [7.579, 3.588, 24.558], [5.826, 1.195, 22.561], [5.825, 7.685, 24.134], [7.659, 5.05, 20.912], [9.079, 7.666, 20.54], [9.785, 0.652, 18.032], [4.075, 5.025, 23.027], [2.324, 9.164, 22.753], [4.089, 10.444, 15.352], [9.326, 1.19, 22.563], [8.44, 4.768, 16.265], [7.574, 6.391, 24.498], [3.717, 9.297, 18.044], [3.327, 0.603, 17.092], [9.041, 9.266, 19.488], [4.1, 5.45, 20.951], [4.075, 3.586, 24.56], [1.921, 9.362, 19.704], [3.148, 7.101, 17.608], [5.955, 5.935, 20.271], [5.751, 1.151, 12.671], [5.806, 3.472, 13.002], [2.471, 5.71, 14.736], [8.204, 2.462, 19.8], [4.046, 10.126, 20.814], [2.412, 1.793, 10.471], [7.584, 1.715, 16.643], [3.569, 7.81, 15.727], [9.3, 6.242, 19.236], [8.054, 2.761, 14.099], [1.725, 9.91, 13.62], [0.336, 8.999, 14.171], [2.551, 5.36, 18.782], [7.878, 9.65, 17.239], [1.277, 6.504, 16.839], [6.873, 6.923, 14.295], [9.716, 9.051, 12.926], [6.455, 6.327, 16.356], [7.644, 3.187, 15.705], [6.044, 1.773, 20.211], [3.267, 0.555, 12.281], [7.285, 4.752, 12.085], [1.02, 4.119, 14.277]]}, "notes_on_the_results": {"known_limit": "Where our DFT code holds a lanthanide's 4f shell in the core, it uses pslibrary's PAW files with an added f projector. That projector was set by agreement with VASP, so a repeat in VASP isn't wholly independent. "}, "run_times": ["melt and quench of 2 cells with the learned potential PET-MAD, 64 runs (167 atoms): 3,159 to 6,174 s each on 4 vCPUs (AMD EPYC).", "r²SCAN relaxation in our DFT code, 128 runs (167 atoms): 173 to 892 s each on 16 vCPUs (AMD EPYC, Intel Xeon).", "HSE06 single point in our DFT code, 4 runs (167 atoms): 528 to 905 s each on 16 vCPUs (AMD EPYC)."]}